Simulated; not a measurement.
{"formula": "Gd5Y3O12", "space_group": "I2_12_12_1", "property": "surface energy and band edges", "of": {"face": "(1 0 1)", "terminations": ["YO3, with 2 Gd at 0.17 Å beneath it as cut", "GdO2, with O at 0.18 Å beneath it as cut"]}, "method": {"name": "r²SCAN on a slab, with HSE06 for the band edges that are marked so", "program": "dft", "known_error": "Magnets with a gap are untested, and on ten faces of other crystals ionisation energies were on average 0.8 eV too low in r²SCAN and 0.4 eV off in HSE06, and up to 1.7 and 1.1 too low."}, "notes": ["The slab was started in the crystal's magnetic order, and no other was tried at the face.", "The band edges are the crystal's own, and leave out the face's states in the gap, which either side may hold.", "The moments are sizes, for each element's outermost atoms, however deep those lie. Each is within a sphere whose radius is about 0.4 of its atom's shortest bond, so a change in that bond at the face changes the value by that alone.", "The cut breaks 7.4 Gd–O (2.28 to 2.37 Å) and 7.4 Y–O (2.26 to 2.34 Å) bonds per nm², for the two new faces together.", "The slab's two sides differ, so its energy and stress are their means, and any pair of numbers is in the order of the terminations.", "The slab's atoms weren't shaken in DFT, so any distortion that orders the orbitals at the face may have been missed. In our tests with a U on six faces whose ions have a choice of orbitals, shaking lowered two surface energies, by 12 and 23%.", "The slab is bare and stoichiometric. A learned potential (PET-OMat, with Tb for Gd) chose its cut and starting positions, from which r²SCAN relaxed it, with its middle held. A reconstruction may have been missed.", "The remaining notes are on the crystal's structure and ground state.", "The gap in r²SCAN is typically 20 to 30% too narrow, by our tests.", "r²SCAN can choose the wrong magnetic order, or give one to a crystal that really has none."], "caution": "Some of these results are doubtful; see the notes after them.", "structure": {"cell": {"a": 10.723, "b": 10.728, "c": 10.736}, "sites": [["Gd", "4a", 0.0322, 0, 0.25], ["Gd", "4b", 0.25, 0.4686, 0], ["Gd", "4b", 0.25, 0.9676, 0], ["Gd", "4c", 0, 0.25, 0.0316], ["Gd", "4c", 0, 0.25, 0.5331], ["Y", "4a", 0.5329, 0, 0.25], ["Y", "8d", 0.2488, 0.2498, 0.7507], ["O", "8d", 0.1088, 0.3497, 0.8779], ["O", "8d", 0.1113, 0.1528, 0.3788], ["O", "8d", 0.1195, 0.1092, 0.6536], ["O", "8d", 0.1216, 0.3893, 0.1522], ["O", "8d", 0.1518, 0.3792, 0.6122], ["O", "8d", 0.1525, 0.1214, 0.1103]], "relaxed_in": "r²SCAN", "starting_structure": "a calculated one from the Materials Project", "slab": {"atoms": 120, "thickness_A": 22.8, "surface_cell": {"a": 9.29, "b": 9.29, "gamma": 70.5}}}, "values": {"mean_surface_energy_J_per_m2": 1.27, "ionisation_energy_eV": [4.86, 5.06], "electron_affinity_eV": [0.75, 0.95], "ionisation_energy_hse06_eV": [5.63, 5.83], "electron_affinity_hse06_eV": [0.32, 0.52], "filled_surface_states_above_valence_top_eV": 0.3, "empty_surface_states_below_conduction_bottom_eV": 0.51, "mean_tensile_surface_stress_averaged_over_directions_N_per_m": 0.2, "outer_atoms_move_out_from_slab_middle_A": [{"Y": -0.23, "O": -0.09}, {"O": -0.08, "Gd": -0.17}], "moment_within_spheres_of_topmost_atoms_μB": [{"Gd": 6.79}, {"Gd": 6.77}], "their_moment_within_spheres_in_the_crystal_μB": [{"Gd": 6.85}, {"Gd": 6.85}]}, "ground_state": {"method": "r²SCAN", "program": "dft", "energy_above_hull_meV_per_atom": 0, "magnetic_order": "ferrimagnetic", "kind_of_order_is_decided_in_this_method": false}, "notes_on_the_results": {"notes": ["The lowest of the face's empty states lies only 1.26 eV under the lower of the two vacuum levels. If it's on that side, it may reach well outside the face.", "Another cut of this face gives 1.26 J/m², as the mean of its two sides.", "The remaining notes are on the crystal's structure and ground state.", "The magnetic order is undecided, since the lowest states are too close to rank with confidence."]}, "run_times": {"this_property": ["The learned potential PET-OMat, first guess at the structure, which DFT may not use (40 atoms): 17 s on 4 vCPUs (Intel Xeon).", "The learned potential PET-OMat, screening and relaxations of candidate slabs, 4 runs: from 82 s (at most 96 atoms, 1 face) to 5.1 min (at most 200 atoms, 7 faces) on 16 vCPUs (AMD EPYC), summing to 12 min.", "r²SCAN single point, 22 runs (spin-polarised): from 27 s (40 atoms, 36 k-points) to 12 min (160 atoms, 4 k-points, cell with vacuum) on 16 vCPUs, summing to 88 min.", "r²SCAN single point (40 atoms, 32 k-points, spin-polarised): 2.7 min on 4 vCPUs (Intel Xeon Platinum 8259CL).", "r²SCAN relaxation in a fixed cell, 9 runs (4 k-points, spin-polarised, cell with vacuum): from 70 s (80 atoms, 5 steps) to 8.3 min (160 atoms, 5 steps) on 16 vCPUs (AMD EPYC), summing to 32 min.", "r²SCAN relaxation in a fixed cell (240 atoms, 4 k-points, spin-polarised, cell with vacuum, 5 steps): 12 min on 32 vCPUs (Intel Xeon).", "r²SCAN single point with band energies (240 atoms, 4 k-points, bands at 14 k-points, spin-polarised, cell with vacuum): 25 min on 32 vCPUs (Intel Xeon).", "r²SCAN single point with band energies (40 atoms, 2×2×2 k-mesh, bands at 1 k-point, spin-polarised): 57 s on 4 vCPUs (AMD EPYC).", "r²SCAN single point with band energies, 5 runs (spin-polarised): from 22 s (40 atoms, 16 k-points, bands at 1 k-point) to 9.6 min (120 atoms, 9 k-points, bands at 14 k-points, cell with vacuum) on 16 vCPUs (AMD EPYC), summing to 35 min.", "HSE06 single point with band energies (40 atoms, 2×2×2 k-mesh, bands at 3 k-points, spin-polarised): 66 s on 32 vCPUs (AMD EPYC).", "HSE06 single point, 5 runs (spin-polarised, cell with vacuum): from 4.5 min (80 atoms, 4 k-points) to 6.8 min (160 atoms, 1 k-point) on 16 vCPUs (AMD EPYC), summing to 27 min.", "Together these used 73 vCPU-hours.", "These runs were for 5 cuts of its faces together."]}}